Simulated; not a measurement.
{"formula": "TiGe2O6", "space_group": "C2/c", "property": "band gap under pressure", "method": {"name": "r²SCAN, from cells of slightly less and more volume with the shape and atoms relaxed, at 0 K", "program": "dft", "known_error": "In our tests of r²SCAN on nine mostly stiff crystals without moments, the gap's dE/d ln V was on average 1.0 eV from the measured one and its dE/dP 7 meV per GPa, though a soft crystal's error per GPa can be many times that."}, "notes": ["The remaining notes are on the crystal's structure and ground state.", "In a wide-gap oxide of Ti, V, Nb, Ta, Mo or W, the gap in r²SCAN is typically 0 to 15% below the measured edge of absorption, by our tests."], "caution": "The crystal's structure or ground state is in some doubt; see the notes after the results.", "structure": {"cell": {"a": 9.969, "b": 8.89, "c": 5.554, "beta": 109.84}, "sites": [["Ti", "4e", 0, 0.1019, 0.25], ["Ge", "8f", 0.2049, 0.4139, 0.2572], ["O", "8f", 0.1075, 0.0681, 0.6251], ["O", "8f", 0.1346, 0.5232, 0.4444], ["O", "8f", 0.1418, 0.23, 0.2448]], "relaxed_in": "r²SCAN", "starting_structure": "a calculated one from the Materials Project"}, "values": {"gap_slope_with_pressure_meV_per_GPa": 16.3, "gap_slope_with_log_volume_eV": -1.56, "least_direct_gap_slope_with_log_volume_eV": -2.02, "hydrostatic_bulk_modulus_GPa": 95.4}, "ground_state": {"method": "r²SCAN", "program": "dft", "energy_above_hull_meV_per_atom": 51, "band_gap_eV": 3.81, "magnetic_order": "none"}, "notes_on_the_results": {"notes": ["With 2% less and more volume (steps of 0.02 in ln V), and the shape and atoms relaxed, the pressure changes by +1.98 and −1.84 GPa, which is a bulk modulus of 95.4 GPa. Each 1% of volume changes a by 0.32%, b by 0.35% and c by 0.33%, and the angles too.", "The r²SCAN gap changes by +31 meV when squeezed and by −31 meV when stretched, so dE/d ln V is −1.56 eV and dE/dP is 16.3 meV per GPa.", "The least direct gap changes by +41 meV when squeezed and by −40 meV when stretched, so its dE/d ln V is −2.02 eV and its dE/dP is 21.2 meV per GPa.", "The remaining notes are on the crystal's structure and ground state.", "The crystal's relaxation moved far from the starting structure."]}, "run_times": {"this_property": ["r²SCAN relaxation in a fixed cell, 9 runs (18 atoms, 168 k-points): from 12 s (2 steps) to 26 s (6 steps) on 16 vCPUs (AMD EPYC), summing to 3.0 min.", "r²SCAN single point with band energies, 3 runs (18 atoms, bands at 60 k-points): from 6 s to 9 s (both of those: 36 k-points) on 16 vCPUs (AMD EPYC), summing to 24 s.", "Together these used 54 vCPU-minutes."]}}